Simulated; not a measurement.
{"formula": "Ni2FeS4", "space_group": "Imma", "property": "relaxed structure and formation energy", "method": {"name": "r²SCAN", "program": "dft", "known_error": "On magnetic metals in our tests, it missed measured formation enthalpies by 0.08 eV per atom and volumes by 2% on average. Its competing phases and elements may have used any of our builds. Put on one zero, their energies agreed within 0.13 meV per atom in nine of ten, but about one magnetic run in fifty ended in another state."}, "notes": ["A learned potential took the relaxation's first steps, and DFT finished it. No distortion of lower symmetry was looked for, except any that an order of spins or orbitals brings, so the crystal may be unstable against one.", "The hull is built from a list of measured and predicted phases of these elements, in the same method. Most of those were relaxed by a learned potential and then loosely by DFT, which in a few left the potential's cell as it was.", "In our tests the cohesive energies of 22 transition metals missed by 0.4 eV per atom on average, and a compound carries its elements' errors in proportion.", "The states at the Fermi level are averaged over about 0.1 eV.", "A label such as Ni1 counts that element's sites, in the structure's order.", "The relaxed crystal is itself among the listed phases, one from the Materials Project.", "Without a U, r²SCAN can turn an insulating sulfide or selenide with moments into a metal, as r²SCAN did GaV₄S₈ in our tests, though most such metals had no gap in HSE06 either.", "r²SCAN can give a metal moments that are too large, or that the real one lacks, and can choose the wrong order."], "values": {"formation_energy_eV_per_atom": -0.488, "energy_above_hull_meV_per_atom": 33, "cohesive_energy_eV_per_atom": 4.17, "band_gap_eV": 0.0, "states_at_fermi_level_per_eV_per_atom": 0.37, "unenhanced_sommerfeld_coefficient_mJ_per_K2_per_mol_of_atoms": 0.87, "density_g_per_cm3": 4.86, "volume_Å3_per_atom": 14.72, "magnetic_order": "ferrimagnetic", "kind_of_order_is_decided_in_this_method": true, "net_moment_μB_per_formula_unit": 1.35, "dimensions_of_bonding": 3, "is_polar": false, "nearest_neighbours_Å": {"Ni–S": 2.15, "Fe–S": 2.26}, "neighbours": {"Ni1": "6 S (4 at 2.28 and 2 at 2.29 Å) [NiS₆ octahedron, angles 85 to 95°]", "Ni2": "4 S (2 at 2.15 and 2 at 2.16 Å) [NiS₄ tetrahedron]", "Fe": "6 S (2 at 2.26 and 4 at 2.27 Å) [FeS₆ octahedron, angles 87 to 93°]", "S1": "2 Ni at 2.16 and 2.29 Å and 2 Fe at 2.27 Å", "S2": "3 Ni (1 at 2.15 and 2 at 2.28 Å) and 1 Fe at 2.26 Å"}, "shortest_distances_of_other_pairs_Å": {"Fe–Fe": 3.25, "Ni–Fe": 3.32, "Ni–Ni": 3.37}, "lowest_mixture_of_other_formulas": [{"formula": "Ni3S4", "space_group": "Fd-3m", "share_of_atoms": 0.667, "formation_energy_eV_per_atom": -0.484, "structure_is_from": "the Materials Project"}, {"formula": "Fe4S5", "space_group": "P4/n", "share_of_atoms": 0.286, "formation_energy_eV_per_atom": -0.563, "structure_is_from": "Alexandria"}, {"formula": "FeS2", "space_group": "Pnnm", "share_of_atoms": 0.048, "formation_energy_eV_per_atom": -0.518, "structure_is_from": "the Materials Project"}], "energy_above_that_mixture_meV_per_atom": 21}, "measured": ["Measured on FeNi2S4 (violarite, spinel type, Fd-3m): density 4.725 g/cm³ (298 K, X-ray diffraction).", "Measured on FeNi2S4 (Fd-3m): volume 15.14 Å³/atom (diffraction)."], "structure": {"cell": {"a": 6.498, "b": 6.73, "c": 9.427}, "sites": [["Ni", "4a", 0, 0, 0], ["Ni", "4e", 0, 0.25, 0.6273], ["Fe", "4c", 0.25, 0.25, 0.25], ["S", "8h", 0, 0.0148, 0.2424], ["S", "8i", 0.2363, 0.25, 0.0102]], "relaxed_in": "r²SCAN", "before_relaxation": {"source": "a calculated one from the Alexandria database", "space_group": "Imma", "cell": {"a": 6.492, "b": 6.778, "c": 9.461}, "sites": [["Ni", "4a", 0, 0, 0], ["Ni", "4e", 0, 0.25, 0.6285], ["Fe", "4c", 0.25, 0.25, 0.25], ["S", "8h", 0, 0.0161, 0.2423], ["S", "8i", 0.2355, 0.25, 0.0112]]}}, "notes_on_the_results": {"notes": ["Through its 6 S, Ni1 shares edges with 2 Ni and 4 Fe, and corners with 6 Ni (Ni–S–Ni 121 to 122°). Through its 4 S, Ni2 shares corners with 6 Ni (Ni–S–Ni 121 to 122°) and 6 Fe. Through its 6 S, Fe shares edges with 4 Ni and 2 Fe, and corners with 6 Ni.", "The formation energy is relative to ferromagnetic fcc Ni, ferromagnetic bcc Fe and orthorhombic S₈.", "The crystal lies 33 meV per atom above another structure of this formula, one from the Materials Project in space group Fd-3m. That structure has a formation energy of −0.521 eV per atom and 15.9 Å³ per atom, and is listed with 14 atoms in its primitive cell. On its own mesh of k-points, that structure's gap is zero in r²SCAN (a full calculation may find another magnetic order, and a gap that differs by about 1 eV). The Materials Project or the COD lists a sample in that space group.", "The FeS₂ in the mixture lies 11 meV per atom below its usual form, which is in space group Pa-3 (COD 7700358)."]}, "run_times": {"relaxation_and_ground_state": ["The learned potential PET-OMat, first guess at the structure, which DFT may not use (14 atoms): 13 s on 4 vCPUs (AMD EPYC).", "r²SCAN single point, 2 runs (14 atoms): 9 s (48 k-points, spin-polarised) and 11 s (6×6×6 k-mesh, light settings) on 4 vCPUs (Intel Xeon).", "r²SCAN single point, 22 runs (spin-polarised): from 9 s (14 atoms, 6×6×6 k-mesh, light settings) to 81 s (28 atoms, 108 k-points, light settings) on 16 vCPUs, summing to 12 min.", "r²SCAN relaxation, 5 runs (spin-polarised): from 22 s (14 atoms, 192 k-points, 8 steps) to 1.7 min (28 atoms, 256 k-points, 5 steps) on 16 vCPUs, summing to 4.2 min.", "r²SCAN single point (14 atoms, 192 k-points, spin-polarised, light settings): 2.2 min on 16 vCPUs (AMD EPYC).", "r²SCAN single point with band energies (14 atoms, 432 k-points, bands at 176 k-points, spin-polarised): 45 s on 16 vCPUs (Intel Xeon).", "Together these used 5.0 vCPU-hours."]}}